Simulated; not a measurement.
{"formula": "ScS", "space_group": "Fm-3m", "property": "surface energy and work function", "of": {"face": "(1 1 0)", "termination": "ScS, with ScS at 1.84 Å beneath it as cut"}, "method": {"name": "r²SCAN on a slab", "program": "dft", "known_error": "In our r²SCAN tests, work functions were 0.2 eV too low on average and up to 0.7 (37 faces of 16 crystals), and five elements' mean surface energies within 21% of measurement; compounds' are untested."}, "notes": ["The surface stress is rough: in our test on one face of a metal, it went from 0.8 to 1.9 N/m with the mesh and the thickness.", "The cut breaks 31.3 Sc–Sc (3.68 Å) and 20.9 Sc–S (2.60 Å) bonds per nm², for the two new faces together.", "The slab is bare and stoichiometric. A learned potential (PET-OMat) chose its cut and starting positions, from which r²SCAN relaxed it. A reconstruction may have been missed, and no other thickness was tried.", "The remaining notes are on the crystal's structure and ground state.", "A real form can lie above another if it is made at high pressure or temperature. DFT can also misrank two forms, as r²SCAN puts rutile above anatase, and hcp Co above bcc."], "caution": "The crystal's structure or ground state is in some doubt; see the notes after the results.", "structure": {"cell": {"a": 5.209}, "sites": [["Sc", "4a", 0, 0, 0], ["S", "4b", 0.5, 0.5, 0.5]], "relaxed_in": "r²SCAN", "starting_structure": "a calculated one from the Materials Project", "slab": {"atoms": 16, "thickness_A": 14.7, "surface_cell": {"a": 3.68, "b": 5.21, "gamma": 90.0}}}, "values": {"surface_energy_J_per_m2": 1.12, "work_function_eV": 2.94, "tensile_surface_stress_averaged_over_directions_N_per_m": 1.3, "outer_atoms_move_out_from_slab_middle_A": {"Sc": -0.26, "S": 0.09}}, "ground_state": {"method": "r²SCAN", "program": "dft", "energy_above_hull_meV_per_atom": 16, "magnetic_order": "none"}, "notes_on_the_results": {"notes": ["Another cut of this face gives 0.96 J/m².", "The remaining notes are on the crystal's structure and ground state.", "The crystal lies 16 meV per atom above another structure of this formula, one built by analogy with a form of ScTe, in space group P6_3/mmc."]}, "run_times": {"this_property": ["The learned potential PET-OMat, first guess at the structure, which DFT may not use (2 atoms): 7 s on 4 vCPUs (AMD EPYC).", "The learned potential PET-OMat, screening and relaxations of candidate slabs, 3 runs (at most 112 atoms): from 17 s (1 face) to 38 s (7 faces) on 16 vCPUs (AMD EPYC), summing to 75 s.", "r²SCAN relaxation in a fixed cell, 6 runs (cell with vacuum): from 7 s (10 atoms, 100 k-points, 3 steps) to 78 s (20 atoms, 60 k-points, 4 steps) on 16 vCPUs, summing to 3.5 min.", "r²SCAN single point, 7 runs: from 9 s (2 atoms, 4,950 k-points) to 36 s (4 atoms, 3,168 k-points) on 4 vCPUs (AMD EPYC), summing to 2.2 min.", "r²SCAN single point, 4 runs (cell with vacuum): from 8 s (16 atoms, 165 k-points) to 49 s (32 atoms, 88 k-points) on 16 vCPUs, summing to 98 s.", "Together these used 1.9 vCPU-hours.", "These runs were for 6 cuts of its faces together."]}}